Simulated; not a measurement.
{"formula": "SrSnS2", "space_group": "P2_1/c", "property": "Seebeck coefficient against doping and temperature", "of": {"carriers": "holes"}, "method": {"name": "Boltzmann equation at a constant relaxation time, on r²SCAN's bands with spin–orbit coupling and without rVV10", "program": "The DFT code and BoltzTraP2 26.3.1", "known_error": "In our only tests with gaps over 1 eV in r²SCAN, on three oxides and TiCoSb, whose gaps reach 2.2 eV, it fell short of all 14 measured coefficients, typically by a third. Our checks add no k-points between the lines that a note describes, so a value can occasionally be off by several times what they show, above all where many bands cross near an edge, as in a supercell."}, "notes": ["Each mass is that of one parabolic band with as many holes and the same conductivity or Seebeck coefficient.", "The values without an axis are for grains of all orientations side by side. In so low a symmetry the axes are the conductivity's principal ones, which are found anew at each doping and temperature.", "While one sign of carrier conducts, the coefficient depends on how the relaxation time changes with energy, and not on its length. The second set of values has scattering in proportion to the density of states, which in doped crystals missed measurements by more, nearly always falling short, and sometimes had the wrong sign.", "Doping only moves the Fermi level in the static crystal's bands, which is crude at 10²¹ per cm³. Phonon drag and polarons are left out, and whether the crystal can be so doped or so heated isn't calculated.", "The remaining notes are on the crystal's structure and ground state.", "The gap in r²SCAN+rVV10 is typically 20 to 30% too narrow, by our tests."], "values": {"net_doping_per_cm3": [1e+18, 1e+19, 1e+20, 1e+21], "seebeck_coefficient_microvolt_per_K": {"300 K": [407, 217, 75, 40], "600 K": [510, 315, 147, 70], "900 K": [586, 390, 211, 96]}, "seebeck_coefficient_with_scattering_by_density_of_states_microvolt_per_K": {"300 K": [352, 165, 32, 9], "600 K": [440, 245, 73, 2], "900 K": [497, 301, 117, 7]}, "seebeck_coefficient_by_axis_microvolt_per_K": {"best conducting": {"300 K": [408, 218, 78, 42], "600 K": [514, 320, 153, 74], "900 K": [593, 397, 218, 99]}, "second": {"300 K": [406, 216, 75, 43], "600 K": [512, 318, 155, 75], "900 K": [596, 400, 223, 100]}, "third": {"300 K": [406, 215, 71, 24], "600 K": [500, 304, 129, 50], "900 K": [562, 365, 182, 77]}}, "conductivity_over_relaxation_time_1e18_per_ohm_m_s": {"300 K": [0.081, 0.79, 6.7, 38], "600 K": [0.069, 0.68, 5.9, 36], "900 K": [0.057, 0.56, 5.1, 34]}, "conductivity_over_relaxation_time_by_axis_1e18_per_ohm_m_s": {"best conducting": {"300 K": [0.091, 0.89, 7.6, 49], "600 K": [0.079, 0.78, 7.0, 47], "900 K": [0.067, 0.66, 6.1, 43]}, "second": {"300 K": [0.08, 0.78, 6.5, 47], "600 K": [0.068, 0.67, 6.0, 44], "900 K": [0.058, 0.58, 5.3, 40]}, "third": {"300 K": [0.072, 0.71, 5.8, 19], "600 K": [0.06, 0.59, 4.9, 19], "900 K": [0.046, 0.45, 3.9, 18]}}, "undoped_seebeck_coefficient_microvolt_per_K": {"900 K": -70}, "undoped_seebeck_coefficient_with_scattering_by_density_of_states_microvolt_per_K": {"900 K": 220}, "undoped_seebeck_coefficient_by_axis_microvolt_per_K": {"best conducting": {"900 K": -382}, "second": {"900 K": 464}, "third": {"900 K": 219}}, "undoped_conductivity_over_relaxation_time_1e18_per_ohm_m_s": {"900 K": 0.00052}, "undoped_conductivity_over_relaxation_time_by_axis_1e18_per_ohm_m_s": {"best conducting": {"900 K": 0.00088}, "second": {"900 K": 0.00034}, "third": {"900 K": 0.00032}}, "undoped_carriers_of_each_sign_per_cm3": {"900 K": 4300000000000000.0}, "fermi_level_below_the_valence_band_top_eV": {"300 K": [-0.06, 0.01, 0.13, 0.38], "600 K": [-0.18, -0.05, 0.1, 0.37], "900 K": [-0.33, -0.15, 0.06, 0.34]}, "conductivity_mass_in_electron_masses": {"300 K": [0.35, 0.36, 0.42, 0.74], "600 K": [0.41, 0.42, 0.47, 0.78], "900 K": [0.5, 0.5, 0.55, 0.84]}, "seebeck_mass_in_electron_masses": {"300 K": [0.51, 0.51, 0.56, 1.3], "600 K": [0.57, 0.57, 0.64, 1.2], "900 K": [0.68, 0.69, 0.76, 1.1]}, "highest_power_factor_over_relaxation_time_1e10_W_per_m_K2_s": {"300 K": 6.5, "600 K": 18, "900 K": 32}, "doping_at_that_power_factor_per_cm3": {"300 K": 8e+20, "600 K": 8e+20, "900 K": 7e+20}, "seebeck_coefficient_at_that_power_factor_microvolt_per_K": {"300 K": 46, "600 K": 79, "900 K": 111}, "with_a_coefficient_of_at_least_100_microvolt_per_K": {"highest_power_factor_over_relaxation_time_1e10_W_per_m_K2_s": {"300 K": 4.3, "600 K": 15}, "doping_at_that_power_factor_per_cm3": {"300 K": 3e+19, "600 K": 3e+20}, "seebeck_coefficient_at_that_power_factor_microvolt_per_K": {"300 K": 135, "600 K": 100}}, "gap_of_these_bands_eV": 1.54}, "structure": {"cell": {"a": 5.94, "b": 11.751, "c": 5.986, "beta": 95.4}, "sites": [["Sr", "4e", 0.0451, 0.1226, 0.2617], ["Sn", "4e", 0.4688, 0.6265, 0.7041], ["S", "4e", 0.097, 0.1236, 0.7663], ["S", "4e", 0.4479, 0.6543, 0.1357]], "relaxed_in": "r²SCAN+rVV10", "starting_structure": "a calculated one from the Open Quantum Materials Database"}, "ground_state": {"method": "r²SCAN+rVV10", "program": "dft", "energy_above_hull_meV_per_atom": 0, "magnetic_order": "none"}, "notes_on_the_results": {"notes": ["The bands have a gap of 1.54 eV, against a gap of 1.57 eV without spin–orbit coupling.", "Within 0.3 eV of their top, the valence bands have maxima at a point near k = (0.47, 0, −0.35) (2 valleys) and at a point near k = (0.5, 0, −0.17) (2 valleys, 0.30 eV lower). Here k is in the reciprocal axes of the conventional cell. Valleys with a barrier of under 15 meV between them count as one. Where two bands cross, the interpolation can make the crossing look like a valley.", "The sums count the calculated bands' states within 1.2 eV of the band edges, with BoltzTraP2's limit on the Fermi function's argument (fd._FD_XMAX) set to 60. For the second set, our script finds the mean squared velocity at each energy in bins of 0.005 meV, on up to eight randomly shifted k-meshes.", "BoltzTraP2 interpolated the bands from 2,777 k-points that symmetry leaves distinct, and misses further points near the edges by about 1 meV. The crystal's lattice planes lie up to 11.8 Å apart, so each k-point near a band edge was put on a line of 16 across the zone, at right angles to those planes. As a check, the sums were repeated with lines of half as many, and with a Fourier series that is smoother from one line to the next, each time with other random shifts. That changes the given tables of Seebeck coefficients and conductivities by 2% or less, with a coefficient's size taken as at least 86 μV/K and at most 500.", "The undoped values hang on the gap, and the coefficient above all on the assumption that electrons and holes have the same relaxation time. At 900 K the two sets disagree even in its sign, so the bands alone don't settle it. At 900 K they hold only for a perfect crystal, since a real one's defects can outnumber so few carriers. At 300 and 600 K so few carriers cross the gap that they aren't given.", "The highest power factor is sought among the dopings of 10¹⁷ to 10²¹ per cm³ that give the coefficient the carriers' own sign, and leave the Fermi level within 0.5 eV of the gap. At 300 and 600 K its coefficient is under 100 μV/K in size, so the carriers' own conduction of heat would leave a poor thermoelectric."]}, "run_times": {"this_property": ["r²SCAN single point (16 atoms, 24 k-points): 13 s on 4 vCPUs (AMD EPYC).", "r²SCAN single point (16 atoms, 100 k-points): 12 s on 16 vCPUs (AMD EPYC).", "r²SCAN single point with band energies, 2 runs (16 atoms, 24 k-points): 10 s (bands at 33 k-points) and 15 s (bands at 78 k-points) on 16 vCPUs (AMD EPYC).", "r²SCAN single point with band energies, 2 runs (16 atoms, 24 k-points, bands at 10 k-points): 15 to 16 s each on 4 vCPUs (AMD EPYC).", "r²SCAN+SOC single point with band energies, 4 runs (16 atoms, 24 k-points): from 44 s (bands at 39 k-points) to 6.0 min (bands at 219 k-points) on 16 vCPUs (Intel Xeon), summing to 13 min.", "r²SCAN+SOC single point with band energies, 10 runs (16 atoms, 24 k-points): from 1.9 min (bands at 227 k-points) to 24 min (bands at 226 k-points) on 16 vCPUs (Intel Xeon), summing to 52 min.", "BoltzTraP2, band interpolation and Boltzmann transport, 3 runs (16 atoms, 12 bands): from 61 s (1,799 irreducible k-points) to 1.8 min (2,777 irreducible k-points) on 4 vCPUs (AMD EPYC), summing to 4.0 min.", "BoltzTraP2, band interpolation and search for valleys (16 atoms, 12 bands, 520 irreducible k-points): 13 s on 4 vCPUs (AMD EPYC).", "Together these used 18 vCPU-hours."]}}